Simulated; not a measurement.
{"formula": "CaP2O6", "space_group": "P2_1/c", "property": "large polarons", "method": {"name": "r²SCAN, by Fröhlich's model and Feynman's solution of it, from the band masses, the Born charges and the vibrations at Γ", "program": "dft", "known_error": "In our tests on six simple semiconductors and halides, the electrons' coupling lay within 20% of the value that follows from measurements in five (listed by Devreese, arXiv:cond-mat/0004497) and was half of it in CuCl (whose measured phonon we took from memory), and holes, edges of d or f bands and compounds of Pb, Bi or Po weren't tested."}, "notes": ["Masses are in electron masses, at the polar phonons' energy from each band edge, and α is the Fröhlich coupling. The model leaves out short-range forces, which can trap a carrier whatever its α.", "Here k is in the reciprocal vectors of the cell that is given.", "The remaining notes are on the crystal's structure and ground state.", "The gap in r²SCAN is typically 20 to 30% too narrow, by our tests."], "structure": {"cell": {"a": 7.002, "b": 7.732, "c": 16.988, "beta": 90.39}, "sites": [["Ca", "4e", 0.0174, 0.1348, 0.3282], ["Ca", "4e", 0.4759, 0.6132, 0.1035], ["P", "4e", 0.1403, 0.1996, 0.537], ["P", "4e", 0.2187, 0.0085, 0.145], ["P", "4e", 0.2673, 0.7138, 0.9115], ["P", "4e", 0.3717, 0.5004, 0.3051], ["O", "4e", 0.0579, 0.0658, 0.1952], ["O", "4e", 0.0819, 0.7417, 0.9626], ["O", "4e", 0.1797, 0.0548, 0.5931], ["O", "4e", 0.1948, 0.1782, 0.4531], ["O", "4e", 0.2231, 0.676, 0.6187], ["O", "4e", 0.2334, 0.1234, 0.0669], ["O", "4e", 0.24, 0.5928, 0.8436], ["O", "4e", 0.2977, 0.5926, 0.3835], ["O", "4e", 0.2994, 0.5802, 0.2312], ["O", "4e", 0.3427, 0.1886, 0.8182], ["O", "4e", 0.4084, 0.0543, 0.1916], ["O", "4e", 0.4254, 0.661, 0.9662]], "relaxed_in": "r²SCAN", "starting_structure": "a measured one from the Crystallography Open Database"}, "values": {"electron_frohlich_coupling": 2.8, "electron_polaron_binding_meV": 187, "electron_polaron_mass_m_e": 1.0, "hole_frohlich_coupling": null, "hole_polaron_binding_meV": null, "hole_polaron_mass_m_e": null, "mean_longitudinal_polar_phonon_meV": 64}, "ground_state": {"method": "r²SCAN", "program": "dft", "energy_above_hull_meV_per_atom": 0, "magnetic_order": "none"}, "notes_on_the_results": {"notes": ["ε∞ is 2.56 and ε₀ is 6.69, and 1/ε∞ − 1/ε₀, as a mean over directions, is 0.241. The longitudinal polar modes that screen most lie between 27 and 160 meV. One mean stands for them only roughly.", "Electrons, at Γ: the conductivity mass is 0.56, and α uses ⟨√m⟩² = 0.56. Summed over the polar modes, α is 2.80, and with a mean phonon of 64 meV the length √(ħ/2mω) is 10.3 Å. The polaron is bound by 187 meV, and its mass is 1.0.", "Holes, at a point near k = (0, 0.33, 0): the conductivity mass is 12, and α uses ⟨√m⟩² = 13. Summed over the polar modes, α is 13.40, and with a mean phonon of 64 meV the length √(ħ/2mω) is 2.2 Å. The polaron is bound by 1410 meV, and its mass is 11000. With the band's anisotropy, the coupling adds to the polaron's mass, to first order, as α = 20.43 would in a round band. By direction and band, the masses run from about 3.1 to 62 or more, so one mass stands for them only roughly. The polaron's binding and mass are unsure, since so strongly coupled a carrier may well trap itself and hop, which a large polaron's model doesn't describe. The conductivity mass and the polaron's mass are unsure, since they depend on how the band is interpolated and averaged between the calculated directions. None of these numbers for the holes counts as a value, since in some directions their band turns back short of the energy at which its mass is fitted, so that the fitted masses jump from one direction to the next, and since in r²SCAN another valley at a point near k = (0.33, 0.24, 0.04), or a flat stretch of the band, lies within 0.05 eV of their edge, and the model leaves that out.", "Each band within 0.12 eV of an edge is calculated out to 0.4 Å⁻¹ from it, and interpolated smoothly between the calculated directions. The conductivity mass is from the carriers' mean squared speed in those bands, by Boltzmann's weights. Their kT is set to two fifths of the phonons' energy, so that a parabolic band's current would be carried at that energy.", "For the coupling and the range of masses, a band is taken as a parabola in each direction, which understates α and the polaron's mass where it flattens further out. Where it doesn't reach the phonons' energy, the parabola is fitted where it comes nearest to that, and is rough. In the coupling, a split-off band counts by its Boltzmann factor at 300 K, or is left out if it's over 0.04 eV away and flat in some direction. A polaron's mass is the conductivity mass times the factor that Feynman's whole solution gives for the ellipsoid that best fits its band."]}, "run_times": {"this_property": ["r²SCAN DFPT Γ-point phonons, permittivity and Born charges with their ground state (72 atoms, 12 k-points, further k-points of its own for the field's response): 11 min on 16 vCPUs (Intel Xeon).", "r²SCAN single point with band energies, 5 runs (72 atoms, 12 k-points): from 16 s (bands at 23 k-points) to 2.1 min (bands at 197 k-points) on 16 vCPUs (AMD EPYC), summing to 4.3 min.", "Together these used 4.2 vCPU-hours."]}}